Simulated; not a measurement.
{"formula": "ZnO", "space_group": "P3m1", "property": "electric field gradients and quadrupole couplings", "method": {"name": "r²SCAN", "program": "dft", "known_error": "In our tests on 74 crystals, 83 quadrupole couplings of various elements lay typically 10% from the measured ones, and within 25% four times in five, though small ones can be far off."}, "notes": ["The gradients are for atoms at rest. Vzz is the tensor's principal value of largest size. A coupling is the size of eQVzz/h, for the isotope's tabulated quadrupole moment Q (Stone, IAEA, INDC(NDS)-0833, 2021). A site's number counts its element's sites in the structure's order.", "The remaining notes are on the crystal's structure and ground state.", "The gap of an oxide of Zn, Cd, In or tetravalent Sn in r²SCAN is often half the real one."], "values": {"sites": {"Zn1": {"Vzz_1e21_V_per_m2": 0.42, "asymmetry": 0.0, "Vzz_axis": "along c (towards a neighbouring O)", "isotope": "67Zn", "quadrupole_coupling_size_MHz": 1.24, "highest_NQR_line_MHz": 0.372}, "Zn2": {"Vzz_1e21_V_per_m2": 0.23, "asymmetry": 0.0, "Vzz_axis": "along c (towards a neighbouring O)", "isotope": "67Zn", "quadrupole_coupling_size_MHz": 0.686, "highest_NQR_line_MHz": 0.206}, "Zn3": {"Vzz_1e21_V_per_m2": 0.42, "asymmetry": 0.0, "Vzz_axis": "along c (towards a neighbouring O)", "isotope": "67Zn", "quadrupole_coupling_size_MHz": 1.24, "highest_NQR_line_MHz": 0.372}, "Zn4": {"Vzz_1e21_V_per_m2": 0.26, "asymmetry": 0.0, "Vzz_axis": "along c (towards a neighbouring O)", "isotope": "67Zn", "quadrupole_coupling_size_MHz": 0.767, "highest_NQR_line_MHz": 0.23}, "Zn5": {"Vzz_1e21_V_per_m2": 0.2, "asymmetry": 0.0, "Vzz_axis": "along c (towards a neighbouring O)", "isotope": "67Zn", "quadrupole_coupling_size_MHz": 0.597, "highest_NQR_line_MHz": 0.179}, "Zn6": {"Vzz_1e21_V_per_m2": 0.23, "asymmetry": 0.0, "Vzz_axis": "along c (towards a neighbouring O)", "isotope": "67Zn", "quadrupole_coupling_size_MHz": 0.678, "highest_NQR_line_MHz": 0.203}, "O1": {"Vzz_1e21_V_per_m2": -0.125, "asymmetry": 0.0, "isotope": "17O", "quadrupole_coupling_size_MHz": 0.077, "highest_NQR_line_MHz": 0.023}, "O2": {"Vzz_1e21_V_per_m2": 0.007, "asymmetry": 0.0, "isotope": "17O", "quadrupole_coupling_size_MHz": 0.0042, "highest_NQR_line_MHz": 0.0013}, "O3": {"Vzz_1e21_V_per_m2": -0.122, "asymmetry": 0.0, "isotope": "17O", "quadrupole_coupling_size_MHz": 0.075, "highest_NQR_line_MHz": 0.023}, "O4": {"Vzz_1e21_V_per_m2": 0.0}, "O5": {"Vzz_1e21_V_per_m2": -0.122, "asymmetry": 0.0, "isotope": "17O", "quadrupole_coupling_size_MHz": 0.076, "highest_NQR_line_MHz": 0.023}, "O6": {"Vzz_1e21_V_per_m2": -0.123, "asymmetry": 0.0, "isotope": "17O", "quadrupole_coupling_size_MHz": 0.076, "highest_NQR_line_MHz": 0.023}}}, "structure": {"cell": {"a": 3.229, "c": 15.686}, "sites": [["Zn", "1a", 0, 0, 0], ["Zn", "1a", 0, 0, 0.3334], ["Zn", "1a", 0, 0, 0.6665], ["Zn", "1b", "1/3", "2/3", 0.1669], ["Zn", "1b", "1/3", "2/3", 0.4999], ["Zn", "1c", "2/3", "1/3", 0.8334], ["O", "1a", 0, 0, 0.1261], ["O", "1a", 0, 0, 0.4592], ["O", "1a", 0, 0, 0.7927], ["O", "1b", "1/3", "2/3", 0.2927], ["O", "1b", "1/3", "2/3", 0.6258], ["O", "1c", "2/3", "1/3", 0.9592]], "relaxed_in": "r²SCAN", "starting_structure": "a calculated one from the Alexandria database"}, "ground_state": {"method": "r²SCAN", "program": "dft", "energy_above_hull_meV_per_atom": 0, "magnetic_order": "none"}, "notes_on_the_results": {"notes": ["At O4, Vzz is under 0.005 in size, and is counted as zero."]}, "run_times": {"this_property": ["r²SCAN single point with electric field gradients (12 atoms, 288 k-points): 13 s on 4 vCPUs (AMD EPYC)."]}}